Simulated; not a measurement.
{"fragment": "CH2C(CH)N", "formula": "C3H3N", "face": "Mo(111)", "about": "Part of a network of reactions for the thermal atomic layer deposition of Mo on itself. The slab was cut from the crystal at rev-vdW-DF2's lattice (a = 3.149 Å), and is 9.7 Å thick, with its lowest 50% of atoms held. In rev-vdW-DF2 its surface energy is 8% above that of the lowest face that was tried, (110). In rev-vdW-DF2's tests of this slab with Cl, CO and an adatom, a finer k-mesh than the energies' moved an energy of adsorption by up to 0.03 eV (1.5%), a wider cell (where the site was the same) by 0.010 eV (0.6%), and more held layers by 0.06 eV (3.7%), where the percentages are of those energies' mean size.", "method": "Plane-wave PAW DFT. rev-vdW-DF2 made the structures and vibrations, from starts that learned potentials proposed, and r²SCAN+rVV10, optB88-vdW and RPBE are single points on those structures. optB88-vdW is close kin to rev-vdW-DF2, so their agreement shows little, and RPBE has no dispersion, so it binds large fragments too weakly. A star marks what is adsorbed. Each fragment is alone in its cell on a clean face, where a film that grows is crowded and rough. Energies are electronic, with no zero-point energy unless they say so. The slab is Mo84, with its lowest 42 atoms held, in a cell of 1.20 nm² by 25 Å, with a dipole correction. Its k-mesh is 2×2 shifted for structures and 3×3 shifted for energies, which are extrapolated from a Gaussian smearing of 0.2 eV. Each energy had a search for lower electronic states. rev-vdW-DF2's also tested for a magnet, and the other methods have spin only where it found one. Free molecules and solids were relaxed in rev-vdW-DF2 too, in cells and meshes of their own, and each method has one cutoff for them and the slab. Atoms count as bonded within 1.22 times the sum of their covalent radii plus 0.1 Å, and hollows of different stacking aren't told apart. Wavenumbers are with the slab held still, so by the reduced mass the stretch of a bond to one of its atoms is too low, by up to about half where that atom is much the lighter.", "search": "The learned potential PET-MAD relaxed 112 starts, which were made by docking it at random sites. It then tried 64 changes to the lowest. Another learned potential relaxed 144 more starts. DFT relaxed 2 of the proposed structures.", "known_errors": ["Against 9 binding energies of H, O and small molecules on Ru, Rh and Ir, derived from measurements, the mean absolute error was 0.33 eV (29% of the mean size) in rev-vdW-DF2, 0.49 (43%) in r²SCAN+rVV10, 0.33 (29%) in optB88-vdW and 0.29 (25%) in RPBE. In rev-vdW-DF2, all of them were too strong. RPBE's error is mostly that of NH₃ and two alkanes, which it binds too weakly or not at all. In rev-vdW-DF2, 7 differences between them of over 0.2 eV (0.61 on average) were 25% off, and 100% had the right sign. So rev-vdW-DF2 missed our pass mark (0.2 eV and 25%, with differences under 50% off and 85% right in sign). Trends between faces are barely tested. No measured case had a halogen, a precursor or a large ligand, or was on Mo or a compound.", "A random 75 early fragments were searched again, about three times as hard and from another seed. In rev-vdW-DF2 that found a state over 0.1 eV lower (3% of a mean formation energy) in 6 of them, by at most 0.8 eV. The larger ones among them had had about 50 to 65 starts on PET-MAD, where later ones have 112."], "first_starts_that_became_something_else_on_PET-MAD": {"cyclo[C(CH2)CHN]*": 4, "CH2CCHN*": 3, "CH2CN* + CH*": 2, "cyclo[C(CH)CH2N]*": 2, "others": 4}, "formation_energy_eV": {"reaction": "3 CH4(g) + NH3(g) → CH2C(CH)N* + 6 H2(g)", "rev-vdW-DF2": 1.86, "r²SCAN+rVV10": 2.13, "optB88-vdW": 1.93, "RPBE": 3.5, "range": "1.64 eV, 70% of their mean size (0.27 eV without RPBE)", "signs": "agree"}, "in_rev-vdW-DF2": {"bonded": "C to 3 Mo; C to 1 Mo; C to 2 Mo; N to 4 Mo", "bonds_to_the_slab_Å": {"C1–Mo(s)": [2.2, 2.38, 2.42], "C3–Mo(s)": [2.37], "C4–Mo(s)": [2.36, 2.69], "N7–Mo(s)": [2.15, 2.16, 2.17, 2.39]}, "own_bonds_Å": {"C1–H2": 1.1, "C1–C3": 1.45, "C3–C4": 1.44, "C4–H5": 1.1, "C4–H6": 1.11, "C3–N7": 1.41}, "bader_charge_e": -1.89, "bader_charges_e": {"C1": -0.61, "H2": 0.02, "C3": 0.28, "C4": -0.32, "H5": 0.04, "H6": -0.0, "N7": -1.3}, "work_function_eV": {"clean": 4.27, "with_it": 4.03}, "d_band_centre_of_the_bonded_atoms_when_clean_eV": -0.17, "largest_move_of_a_slab_atom_Å": 0.21, "wavenumbers_cm-1": "181 226 254 267 342 376 494 519 552 586 681 800 883 937 1034 1199 1256 1391 2882 2974 3003", "poses_and_their_eV_above_it_on_the_structures_mesh": [["C to 3 Mo; C to 1 Mo; C to 2 Mo; N to 4 Mo", 0.0], ["C to 2 Mo; C to 1 Mo (×2); N to 4 Mo", 0.12]], "structure_Å": "C1 0.00 0.00 1.23; H2 0.38 -0.43 2.17; C3 -0.25 1.43 1.23; C4 0.71 2.39 1.71; H5 1.39 2.08 2.51; H6 0.38 3.44 1.85; N7 -1.34 1.88 0.46; Mo(s) 0.33 -0.99 -0.70; Mo(s) 1.80 1.07 0.10; Mo(s) -2.08 -0.36 0.07; Mo(s) 1.24 3.54 -0.66; Mo(s) -0.50 1.56 -1.52; Mo(s) -3.17 2.02 -0.67; Mo(s) -1.41 3.97 -0.03"}, "run_times": ["a search for a fragment's poses with the learned potential PET-MAD (91 atoms): 657 s on 16 vCPUs (Intel Xeon).", "relaxations with a learned potential, and not DFT (91 atoms): 27 s on one shared H100.", "rev-vdW-DF2 relaxation of a slab, 3 runs (84 to 91 atoms): 71 to 188 s each on 16 vCPUs (AMD EPYC, Intel Xeon).", "rev-vdW-DF2 single point on a slab, with a search for lower electronic states, 3 runs (84 to 91 atoms): 55 to 1,881 s each on 16 vCPUs (AMD EPYC, Intel Xeon).", "r²SCAN+rVV10 single point on a slab, with a search for lower electronic states, 2 runs (84 to 91 atoms): 183 to 219 s each on 16 vCPUs (AMD EPYC, Intel Xeon).", "optB88-vdW single point on a slab, with a search for lower electronic states, 2 runs (84 to 91 atoms): 81 to 90 s each on 16 vCPUs (AMD EPYC, Intel Xeon).", "RPBE single point on a slab, with a search for lower electronic states, 2 runs (84 to 91 atoms): 168 to 229 s each on 16 vCPUs (Intel Xeon).", "rev-vdW-DF2 force constants of an adsorbate by finite differences in the DFT code, 2 runs (91 atoms): 439 to 982 s each on 16 vCPUs (AMD EPYC, Intel Xeon)."]}